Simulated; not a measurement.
{"material": "HfO2 with Mg on 3.12% of the cation sites, compensating vacancies on 1.56% of the O sites and uncompensated vacancies on 1.56% of the O sites, stress-free", "series": ["HfO2 with 1 Mg on cation sites, 1 anion vacancy and n uncompensated anion vacancies, in a cell of 32 formula units, stress-free: the number n changes", "Fluorite oxides with 1 Mg on cation sites, 1 anion vacancy and 1 uncompensated anion vacancy, in a cell of 32 formula units, stress-free: the host changes", "HfO2 with 1 X on cation sites, 1 anion vacancy and 1 uncompensated anion vacancy, in a cell of 32 formula units, stress-free: the element X changes"], "method": "Plane-wave PAW DFT in our DFT code, with static nuclei, in a neutral periodic cell of 32 formula units, Hf31MgO62. Structures were searched with the learned potential PET-MAD, which also proposed the steps, and relaxed on r²SCAN+rVV10's forces at the k-point (¼, ¼, ¼). Values in r²SCAN, PBEsol and LDA are each relaxed again in that functional, on its own lattice, and HSE06's are single points on the r²SCAN+rVV10 structures. Energies, gaps and charges are taken on four k-points that include Γ, after a search for lower electronic states, which also tries spin in the main method, and in the others if the gap is narrow. A gap is between the last filled and the first empty level there, a defect's included. The smooth cutoff is centred at 570 eV, or 510 eV in HSE06. The cell's edges are free and its angles held. The polar phase's long axis is a, its polar and spacer layers alternate along b, and its polar axis is c. Space groups are those of the pure oxides. The starting state was tested for a plateau by relaxing its atoms further, towards 0.001 eV/Å, and then its cell if they moved, and any fall of over 0.5 meV per formula unit was kept. The reversed states and any minimum on a route weren't tested so. The cations are in one fixed quasi-random arrangement. Coordinations are Hoppe's effective ones, with their weighted bond lengths. The dopants' and vacancies' sites aren't searched again in the reversed state, so it can differ in energy. Uniform reversal is a climbing elastic band on which the rows of anions along c are held in step, as is the ions' net shift along a and b. The atoms are otherwise free. A barrier is its top over the starting state. That top wasn't tested for a second unstable direction, so a lower way may lie beside it. The polarisation is half the charge that a reversal moves along c, by Berry phases. Those phases, and the images' and the reversed state's energies, are at (¼, ¼, ¼). The steepest slope is the field along c at which the band's own path would run downhill throughout. Nothing is relaxed in a field, so it only estimates the intrinsic coercive field. Real films switch by nuclei and moving walls, at lower fields. The free path holds no atoms, and its barrier depends on the cell's size. It was searched with PET-MAD, on which its way between the saddles rests. The other methods have only the saddle that is highest in the main one. PET-MAD would relax an uncompensated vacancy as a charged one, so it searched with those filled, and DFT refined the summits with them empty. So a path that begins at such a vacancy wasn't looked for.", "known_errors": ["The checks against measurements give mean differences, for r²SCAN+rVV10 unless another method is named. Our marks were set beforehand. A value's is in brackets, and changes between compositions or stresses have to be within 50% of their size, with 80% going the right way.", "The polarisation by the tetragonal route, against spontaneous ones inferred from Y-doped HfO2 films: 12% off on 3 values (mark 20%). This met our marks.", "That polarisation, against √3 times the remanent one of (111) HfO2 films with Ce, Y or Zr: 2.1 times as large on 5 values (mark 20%); the changes are 46% off; 2 of 2 go the right way. This missed our marks. A remanent value counts only the part of a film that is polar and switches.", "The steepest slope of a uniform reversal's energy against its polarisation, on the route where it's least, against the coercive fields along c of (111) HfO2 films with Ce, Y or Zr: 7.7 times as large on 5 values (mark 50%). This missed our marks. Films switch by nuclei and moving walls.", "Barriers have no measured values. Other dopants weren't checked, nor the effects of vacancies or strain.", "VASP's r²SCAN+rVV10 differs by 4% on 22 barriers (of 74 meV per formula unit on average).", "In undoped crystals, on 24 barriers (of 106 meV per formula unit on average), the differences from the RPA are 5% for r²SCAN+rVV10, 7% for r²SCAN, 5% for PBEsol, 9% for LDA and 12% for HSE06.", "The free path is searched twice, the second time harder, and the lower sound one is kept. ", "Our DFT code warns that the Berry phases' mesh is coarse, but 2×2×4 k-points changed 15 polarisations by 0.3% at most.", "Another quasi-random arrangement of the dopants changed 48 uniform barriers by 11% on average, and 37 meV per formula unit at most."], "starting_state": {"r²SCAN+rVV10": {"a_b_c_A": [5.218, 5.011, 5.048], "volume_per_cation_site_A3": 33.0, "by_element": {"Mg": {"coordination": 5.6, "bond_A": 2.106, "bader_charge_e": 1.77}, "Hf": {"coordination": 6.6, "bond_A": 2.126, "bader_charge_e": 2.69}, "O": {"coordination": 3.4, "bond_A": 2.125, "bader_charge_e": -1.37}}, "mean_anion_shifts_from_fluorite_A": {"tetragonal_along_a": 0.346, "polar_along_c": 0.277, "antipolar_along_c": 0.282}}, "gap_eV": {"r²SCAN+rVV10": 2.01, "HSE06": 2.71}}, "uniform_reversal": {"by the tetragonal structure": {"motion": "The threefold oxygens go back through their fluorite sites, and the same layers end polar.", "barrier_meV_per_formula_unit": {"r²SCAN+rVV10": 74.0, "r²SCAN": 73.3, "LDA": 69.1, "HSE06": 67.9}, "polarisation_uC_per_cm2": {"r²SCAN+rVV10": 50.2, "r²SCAN": 48.4, "PBEsol": 50.6, "LDA": 52.9}, "steepest_slope_as_a_field_there_and_back_MV_per_cm": {"r²SCAN+rVV10": [17.1, 14.5], "r²SCAN": [17.2, 14.2], "LDA": [16.1, 14.5]}, "reversed_state's_energy_meV_per_formula_unit": {"r²SCAN+rVV10": 19.1, "r²SCAN": 18.7, "PBEsol": 17.3, "LDA": 18.3}, "no_field": "In PBEsol the band takes another way, or is too irregular for one.", "r²SCAN+rVV10": {"tetragonal_minimum": "yes", "anions'_mean_travel_against_the_cations_A": 0.55, "effective_charge_of_an_anion_over_that_travel_e": -1.94, "images": {"charge_switched_uC_per_cm2": [0.0, 5.4, 11.9, 20.4, 30.7, 36.9, 41.7, 54.9, 68.9, 77.9, 86.0, 93.5, 100.4], "energy_meV_per_formula_unit": [0.0, 7.1, 28.2, 54.2, 64.0, 62.5, 61.1, 66.5, 74.0, 68.3, 51.0, 29.2, 19.1], "largest_force_left_eV_per_A": 0.07}}, "top": {"r²SCAN+rVV10": {"a_b_c_A": [5.192, 5.046, 5.051], "volume_per_cation_site_A3": 33.08, "by_element": {"Mg": {"coordination": 5.5, "bond_A": 2.1, "bader_charge_e": 1.77}, "Hf": {"coordination": 6.3, "bond_A": 2.122, "bader_charge_e": 2.69}, "O": {"coordination": 3.2, "bond_A": 2.122, "bader_charge_e": -1.38}}, "mean_anion_shifts_from_fluorite_A": {"tetragonal_along_a": 0.289, "polar_along_c": -0.095, "antipolar_along_c": -0.088}}, "gap_eV": {"r²SCAN+rVV10": 2.09, "HSE06": 2.77}}}, "with the layers changing roles": {"motion": "The spacer layers turn polar as the polar ones turn into spacers. Halfway is the Pbcn structure, or the tetragonal one where the antipolar shift vanishes.", "barrier_meV_per_formula_unit": null, "polarisation_uC_per_cm2": {"r²SCAN+rVV10": 51.1, "r²SCAN": 49.1, "PBEsol": 54.2, "LDA": 56.5}, "steepest_slope_as_a_field_there_and_back_MV_per_cm": {"r²SCAN": [16.4, 11.5], "PBEsol": [16.2, 10.7], "LDA": [16.3, 10.8]}, "reversed_state's_energy_meV_per_formula_unit": {"r²SCAN+rVV10": 25.0, "r²SCAN": 24.9, "PBEsol": 22.5, "LDA": 23.1}, "no_field": "In r²SCAN+rVV10 the band takes another way, or is too irregular for one.", "antipolar_shift_near_halfway_A": {"r²SCAN+rVV10": 0.03, "r²SCAN": 0.02, "PBEsol": 0.02, "LDA": 0.01}, "r²SCAN+rVV10": {"anions'_mean_travel_against_the_cations_A": 0.549, "effective_charge_of_an_anion_over_that_travel_e": -1.98, "images": {"charge_switched_uC_per_cm2": [0.0, 3.2, 6.3, 10.7, 17.1, 33.6, 42.9, 57.1, 68.4, 76.0, 82.8, 88.4, 93.2, 97.8, 102.2], "energy_meV_per_formula_unit": [0.0, 2.0, 7.9, 20.9, 42.9, 68.8, 66.9, 69.8, 76.3, 72.0, 60.3, 47.9, 36.5, 28.3, 25.0], "largest_force_left_eV_per_A": 0.64}}, "top": {"r²SCAN+rVV10": {"a_b_c_A": [5.189, 5.052, 5.047], "volume_per_cation_site_A3": 33.08, "by_element": {"Mg": {"coordination": 4.7, "bond_A": 2.068, "bader_charge_e": 1.77}, "Hf": {"coordination": 6.3, "bond_A": 2.124, "bader_charge_e": 2.69}, "O": {"coordination": 3.2, "bond_A": 2.124, "bader_charge_e": -1.38}}, "mean_anion_shifts_from_fluorite_A": {"tetragonal_along_a": 0.289, "polar_along_c": -0.091, "antipolar_along_c": 0.082}}, "gap_eV": {"r²SCAN+rVV10": 2.0, "HSE06": 2.67}}}, "across the cation planes": {"motion": "The threefold oxygens go on through a plane of cations, by the Pbcm structure. That moves charge the opposite way to the other two routes.", "barrier_meV_per_formula_unit": {"r²SCAN+rVV10": 158.8, "r²SCAN": 171.4, "PBEsol": 158.1, "LDA": 153.0, "HSE06": 187.3}, "polarisation_uC_per_cm2": {"r²SCAN+rVV10": 66.7, "r²SCAN": 68.0, "PBEsol": 66.4, "LDA": 66.2}, "steepest_slope_as_a_field_there_and_back_MV_per_cm": {"r²SCAN+rVV10": [17.0, 16.8], "r²SCAN": [18.2, 17.8], "PBEsol": [17.4, 17.3], "LDA": [17.7, 17.8]}, "reversed_state's_energy_meV_per_formula_unit": {"r²SCAN+rVV10": 10.2, "r²SCAN": 10.0, "PBEsol": 9.3, "LDA": 9.8}, "r²SCAN+rVV10": {"anions'_mean_travel_against_the_cations_A": 0.703, "effective_charge_of_an_anion_over_that_travel_e": -2.02, "images": {"charge_switched_uC_per_cm2": [0.0, 7.5, 17.8, 31.9, 48.9, 67.7, 86.4, 103.1, 116.9, 126.4, 133.4], "energy_meV_per_formula_unit": [0.0, 9.4, 39.2, 88.2, 137.7, 158.6, 138.7, 91.5, 44.5, 18.2, 10.2], "largest_force_left_eV_per_A": 0.07}}, "top": {"r²SCAN+rVV10": {"a_b_c_A": [5.247, 4.974, 4.939], "volume_per_cation_site_A3": 32.22, "by_element": {"Mg": {"coordination": 5.0, "bond_A": 2.025, "bader_charge_e": 1.76}, "Hf": {"coordination": 6.1, "bond_A": 2.112, "bader_charge_e": 2.67}, "O": {"coordination": 3.1, "bond_A": 2.099, "bader_charge_e": -1.36}}, "mean_anion_shifts_from_fluorite_A": {"tetragonal_along_a": 0.364, "polar_along_c": 0.621, "antipolar_along_c": 0.621}}, "gap_eV": {"r²SCAN+rVV10": 1.82, "HSE06": 2.47}}}}, "easiest_uniform_route": {"r²SCAN+rVV10": "by the tetragonal structure", "r²SCAN": "by the tetragonal structure", "LDA": "by the tetragonal structure", "HSE06": "by the tetragonal structure"}, "lowest_free_path_found": {"search": "PET-MAD relaxed 14 paths, towards 3 reversed states. The one that was kept, by its r²SCAN+rVV10 top, began as the route across the cation planes, taken by single rows of oxygen. It has 8 high summits in PET-MAD, of which r²SCAN+rVV10 refined 1.", "barrier_meV_per_formula_unit": {"r²SCAN+rVV10": 55.5, "r²SCAN": 59.8, "PBEsol": 54.2, "LDA": 53.6, "HSE06": 65.5}, "PET-MAD": {"deepest_well_on_the_way_under_both_polar_states_meV_per_formula_unit": 9}, "r²SCAN+rVV10": {"barrier_eV_per_cell": 1.78, "barrier_over_the_lowest_uniform_one": 0.75, "rows_of_oxygen_at_the_top": {"under a fifth of the way": 5, "on their way": 3, "over four fifths of the way": 0}}, "top": {"r²SCAN+rVV10": {"a_b_c_A": [5.211, 4.983, 5.041], "volume_per_cation_site_A3": 32.73, "by_element": {"Mg": {"coordination": 5.6, "bond_A": 2.104, "bader_charge_e": 1.77}, "Hf": {"coordination": 6.5, "bond_A": 2.124, "bader_charge_e": 2.68}, "O": {"coordination": 3.4, "bond_A": 2.121, "bader_charge_e": -1.37}}, "mean_anion_shifts_from_fluorite_A": {"tetragonal_along_a": 0.349, "polar_along_c": 0.44, "antipolar_along_c": 0.45}}, "gap_eV": {"r²SCAN+rVV10": 2.09, "HSE06": 2.79}}}, "changes": {"from": "HfO2 with Mg on 3.12% of the cation sites and compensating vacancies on 1.56% of the O sites, stress-free", "the barrier to uniform reversal by the tetragonal structure, in meV per formula unit": {"r²SCAN+rVV10": 7.1, "r²SCAN": 4.2, "LDA": 9.2, "HSE06": 5.8, "methods_agree_on_the_sign": "yes among these, but there is no value in PBEsol"}, "the barrier to uniform reversal across the cation planes, in meV per formula unit": {"r²SCAN+rVV10": -1.4, "r²SCAN": -0.3, "PBEsol": -3.6, "LDA": -6.0, "HSE06": -0.2, "methods_agree_on_the_sign": "too close to tell"}, "the barrier on the lowest free path found, in meV per formula unit": {"r²SCAN+rVV10": 0.9, "r²SCAN": 1.0, "PBEsol": 0.8, "LDA": 0.5, "methods_agree_on_the_sign": "too close to tell"}, "the polarisation that reverses by the tetragonal structure, in μC/cm²": {"r²SCAN+rVV10": 0.1, "r²SCAN": 0.0, "PBEsol": 0.1, "LDA": 0.1, "methods_agree_on_the_sign": "too close to tell"}, "the polarisation that reverses across the cation planes, in μC/cm²": {"r²SCAN+rVV10": 0.0, "r²SCAN": 0.0, "PBEsol": -0.1, "LDA": -0.1, "methods_agree_on_the_sign": "too close to tell"}}, "r²SCAN+rVV10_structure_at_the_top_by_the_tetragonal_structure": {"cell_A": [[10.383, 0.0, 0.0], [0.0, 10.091, 0.0], [0.0, 0.0, 10.103]], "fractional_positions": {"Mg": "0.9985 0.0195 0.0401", "Hf": "0.9929 0.0026 0.5263; 0.0083 0.2452 0.2695; 0.0095 0.2390 0.7786; 0.9864 0.5095 0.0285; 0.9901 0.4924 0.5117; 0.0110 0.7604 0.2638; 0.0193 0.7292 0.7588; 0.2544 0.0039 0.2698; 0.2568 0.0078 0.7824; 0.2414 0.2477 0.0219; 0.2372 0.2485 0.5260; 0.2507 0.5073 0.2738; 0.2634 0.5069 0.7792; 0.2425 0.7555 0.0226; 0.2480 0.7551 0.5241; 0.4971 0.0061 0.0265; 0.4892 0.0101 0.5272; 0.5013 0.2494 0.2774; 0.5100 0.2527 0.7765; 0.4916 0.5053 0.0298; 0.4882 0.5016 0.5216; 0.5043 0.7509 0.2791; 0.5175 0.7481 0.7805; 0.7545 0.9986 0.2685; 0.7434 0.0092 0.7646; 0.7530 0.2398 0.0227; 0.7474 0.2504 0.5156; 0.7414 0.5034 0.2706; 0.7597 0.5016 0.7745; 0.7410 0.7407 0.0402; 0.7530 0.7505 0.5256", "O": "0.1492 0.1295 0.1547; 0.0993 0.1163 0.3985; 0.1442 0.1089 0.6470; 0.1098 0.1120 0.9013; 0.0856 0.3655 0.1217; 0.1526 0.3665 0.3769; 0.0787 0.3472 0.6188; 0.1704 0.3500 0.8612; 0.1424 0.6242 0.1415; 0.0948 0.6174 0.3894; 0.1522 0.6162 0.6453; 0.1109 0.6038 0.8936; 0.1014 0.8735 0.1280; 0.1611 0.8625 0.3742; 0.0899 0.8523 0.6164; 0.1529 0.8543 0.8682; 0.3974 0.1371 0.1428; 0.3491 0.1362 0.3933; 0.3930 0.1454 0.6446; 0.3605 0.1380 0.8964; 0.3342 0.3940 0.1243; 0.4014 0.3909 0.3760; 0.3309 0.3984 0.6210; 0.4159 0.3969 0.8760; 0.3990 0.6368 0.1484; 0.3481 0.6350 0.3944; 0.4052 0.6427 0.6450; 0.3604 0.6415 0.8966; 0.3480 0.8896 0.1299; 0.4077 0.8897 0.3857; 0.3380 0.8980 0.6298; 0.4134 0.8921 0.8801; 0.6447 0.1187 0.1439; 0.5998 0.1182 0.3930; 0.6415 0.1317 0.6436; 0.6061 0.1171 0.8938; 0.5907 0.3765 0.1443; 0.6466 0.3674 0.3904; 0.5881 0.3811 0.6419; 0.6656 0.3602 0.8847; 0.5975 0.6192 0.3968; 0.6561 0.6342 0.6600; 0.6108 0.6199 0.9124; 0.5967 0.8638 0.1355; 0.6595 0.8636 0.3866; 0.5967 0.8819 0.6413; 0.6756 0.8639 0.8872; 0.8894 0.1384 0.1539; 0.8488 0.1140 0.4044; 0.8923 0.1241 0.6503; 0.8574 0.1129 0.8985; 0.8342 0.3936 0.1255; 0.8964 0.3669 0.3833; 0.8348 0.3808 0.6338; 0.9150 0.3857 0.8817; 0.8864 0.6314 0.1597; 0.8397 0.6109 0.4121; 0.9041 0.6134 0.6506; 0.8643 0.6483 0.9008; 0.8514 0.8831 0.1305; 0.9046 0.8692 0.3949; 0.8537 0.8690 0.6645"}}, "notes_on_the_results": {"doubts": ["In PBEsol the band by the tetragonal structure settled on another way than in r²SCAN+rVV10, so its top (71.7 meV per formula unit) isn't counted as this route's barrier.", "A force of 0.64 eV/Å is left in the top of the route with the layers changing roles, so its energy isn't given."]}, "run_times": ["tighter r²SCAN+rVV10 relaxations of the phases in our DFT code, 5 runs (94 atoms): 62 to 128 s each on 8 vCPUs (AMD EPYC 9755).", "one route's r²SCAN+rVV10 relaxations and elastic bands in our DFT code, with starts and steps from PET-MAD, 3 runs (94 atoms): 1,412 to 6,199 s each on 8 vCPUs (AMD EPYC 9755, Intel Xeon 6975P-C).", "a search for paths with PET-MAD, and its r²SCAN+rVV10 saddles in our DFT code, 2 runs (94 atoms): 1,652 to 2,837 s each on 16 vCPUs (AMD EPYC 9755).", "r²SCAN+rVV10 single points in our DFT code, with a search for lower electronic states and Bader charges (94 atoms): 5,436 s on 8 vCPUs (AMD EPYC 9755).", "the phases, bands and saddle relaxed again in r²SCAN, in our DFT code, with steps from PET-MAD (94 atoms): 4,805 s on 8 vCPUs (AMD EPYC 9755).", "tighter r²SCAN relaxations of the phases in our DFT code (94 atoms): 767 s on 8 vCPUs (AMD EPYC 9755).", "r²SCAN single points in our DFT code, with a search for lower electronic states (94 atoms): 938 s on 8 vCPUs (AMD EPYC 9755).", "the phases, bands and saddle relaxed again in PBEsol, in our DFT code, with steps from PET-MAD (94 atoms): 4,618 s on 8 vCPUs (AMD EPYC 9755).", "tighter PBEsol relaxations of the phases in our DFT code (94 atoms): 346 s on 8 vCPUs (AMD EPYC 9755).", "PBEsol single points in our DFT code, with a search for lower electronic states (94 atoms): 341 s on 8 vCPUs (AMD EPYC 9755).", "the phases, bands and saddle relaxed again in LDA, in our DFT code, with steps from PET-MAD (94 atoms): 3,190 s on 8 vCPUs (AMD EPYC 9755).", "tighter LDA relaxations of the phases in our DFT code (94 atoms): 546 s on 8 vCPUs (AMD EPYC 9755).", "LDA single points in our DFT code, with a search for lower electronic states (94 atoms): 204 s on 8 vCPUs (AMD EPYC 9755).", "HSE06 single points in our DFT code, with a search for lower electronic states (94 atoms): 78 s on one H100.", "r²SCAN+rVV10 single points in our DFT code, with a search for lower electronic states and Berry phases (94 atoms): 3,523 s on 8 vCPUs (AMD EPYC 9755).", "r²SCAN single points in our DFT code, with a search for lower electronic states and Berry phases (94 atoms): 3,367 s on 8 vCPUs (AMD EPYC 9755).", "PBEsol single points in our DFT code, with a search for lower electronic states and Berry phases (94 atoms): 1,474 s on 8 vCPUs (AMD EPYC 9755).", "LDA single points in our DFT code, with a search for lower electronic states and Berry phases (94 atoms): 631 s on 8 vCPUs (AMD EPYC 9755)."]}